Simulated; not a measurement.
{"formula": "Fe4RuIr5", "space_group": "P4/mmm", "property": "magnetic ground state among collinear orders", "method": {"name": "r²SCAN", "program": "dft", "known_error": "On metals of V to Ni other than oxides and halides in our tests, it told rightly whether a magnet has a net moment or is an antiferromagnet in 82 of 96, made strong magnets' net moments 14% too large on average, and gave moments to 13 of 22 that have no magnetic order. Its competing phases and elements may have used any of our builds. Put on one zero, their energies agreed within 0.13 meV per atom in nine of ten, but about one magnetic run in fifty ended in another state."}, "notes": ["The moments are spins alone, and a site's is that within a sphere whose radius is about 0.4 of its atom's shortest bond.", "A label such as Fe1 counts that element's sites, in the structure's order.", "The values with spin–orbit coupling rest on a further run, with no atom moved and the spins started along c. All the others leave it out.", "r²SCAN puts the magnetic metals Cr, Fe and Co too low in energy beside many of their compounds, so one that has been made can seem unstable, most of all where that element is among its competing phases.", "Plain r²SCAN's moments in the antiferromagnetic metals that we tested were about right where the measured ones are large, but 1 to 2 μB too high where those are about 2 μB or less. Plain r²SCAN also gives moments, small or large, to many metals that have no magnetic order."], "caution": "Some of these results are doubtful; see the notes after them.", "values": {"magnetic_order": "antiferromagnetic", "kind_of_order_is_decided_in_this_method": true, "net_moment_μB_per_formula_unit": 0.0, "site_moments_μB": {"Fe1": [3.11, -3.11], "Fe2": [3.16, -3.16]}, "with_spin_orbit": {"sizes_of_spin_moments_μB": {"Fe": 3.11}}, "without_it_on_the_same_k_points": {"sizes_of_spin_moments_μB": {"Fe": 3.13}}, "list_of_orders": [{"order": "the ground state's order (spins opposed in all of the Fe1–Fe1 pairs at 2.77 Å, all of the Fe2–Fe2 pairs at 3.47 Å and all of the Fe1–Fe1 pairs at 7.26 Å)", "energy_meV_per_magnetic_atom": -228}, {"order": "spins opposed in half of the Fe1–Fe1 pairs at 2.77 Å, none of the Fe2–Fe2 pairs at 3.47 Å and none of the Fe1–Fe1 pairs at 7.26 Å", "energy_meV_per_magnetic_atom": -208}, {"order": "spins opposed in all of the Fe1–Fe1 pairs at 2.77 Å, all of the Fe2–Fe2 pairs at 3.47 Å and none of the Fe1–Fe1 pairs at 7.26 Å", "energy_meV_per_magnetic_atom": -206}, {"order": "parallel spins", "energy_meV_per_magnetic_atom": 0}]}, "structure": {"cell": {"a": 2.746, "c": 17.741}, "sites": [["Fe", "2g", 0, 0, 0.206], ["Fe", "2g", 0, 0, 0.4018], ["Ru", "1a", 0, 0, 0], ["Ir", "1d", 0.5, 0.5, 0.5], ["Ir", "2h", 0.5, 0.5, 0.1047], ["Ir", "2h", 0.5, 0.5, 0.3025]], "relaxed_in": "r²SCAN", "starting_structure": "a calculated one from the Alexandria database"}, "ground_state": {"method": "r²SCAN", "program": "dft", "energy_above_hull_meV_per_atom": 27}, "notes_on_the_results": {"notes": ["By their coarse meshes of k-points, the list's energies can be several meV off.", "Spins are opposed in all of the Fe1–Fe1 pairs at 2.75 Å and in all of the Fe2–Fe2 pairs at 2.75 Å.", "This is the lowest state found from 28 collinear starts. The list's distances and energies, per Fe, are from rougher runs with fewer k-points, on the structure relaxed from parallel spins. With the two compared states relaxed and with the full k-points, this state lies 234 meV per Fe below parallel spins. The list leaves out further states, from −189 up."]}}